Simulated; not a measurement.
{"subject": "A step of wet etching: the Si–As bond of SiH₂(OH)–AsH₂, attacked in water by HF with H₃O⁺, with 3 further water molecules", "context": "The cluster is a free molecule that stands for one site of arsenic-doped silicon, with no lattice to hold it. The etchant is met in acidified HF. Clusters and etchants are crossed systematically, so this needn't be a workable etch, and one step's rate isn't a film's etch rate.", "cluster_smiles": "O[SiH2:1][AsH2:2]", "etchant_smiles": "[FH:3].[OH3+]", "numbered_atoms": "1 is the centre, 2 leaves it, and 3 or an atom like it attacks. Protons on N, O, S and halogens are free to move, so the names are of the starting forms.", "total_charge": 1, "method": {"search": "A learned potential (OrbMol-v2), with a correction for the solvent that we fitted to DFT, searched at random for the complexes, intermediates and saddles, with protons passing directly or by way of the other molecules. It kept only paths on which the named etchant breaks the named bond, though a water may bind the centre too, and which leave the cluster's other bonds whole. So an attack by another of the molecules, on another bond or on a capping group may be faster. Most of that search ran on a quicker network that we taught to copy the potential, which then refined the lowest. All structures are closed shells, so no path by way of radicals, or of the solid's own electrons and holes, was searched.", "structures_and_vibrations": "B3LYP-D4 in PySCF, in a C-PCM continuum of water with SMD's radii (but at least 2 Å for metals), then converged the lowest candidates, followed each saddle downhill to both its ends by relaxations in short steps, and gave the vibrations, by differences of its forces. Its basis is def2-SVP on H to F, and def2-TZVP on heavier atoms without the main groups' f functions, with diffuse functions on N, chalcogens and halogens. Every structure, vibration and energy here is from DFT or beyond. ", "energies": "Final energies are single points by PySCF, in the def2-TZVPD basis with density fitting, in SMD's continuum of water at 25 °C, with SMD18's radii for Br and I and at least 2 Å for each metal. Elements past Kr have def2's scalar-relativistic core potentials, and there is no other relativity, no spin–orbit coupling and no counterpoise correction. The second continuum is C-PCM, with 1.2 times the van der Waals radii (1.32 Å for H, and at least 2.4 Å for metals) and no surface tensions. The values in a vacuum are on the same structures. There most ions with two or more negative charges don't bind their last electrons, which only the basis holds in. CCSD(T) is a composite estimate of its basis limit in a vacuum, with ωB97M-V's solvation energy added: Hartree–Fock in quadruple zeta, MP2's correlation extrapolated from triple and quadruple zeta (both by PySCF), and Psi4's DLPNO-CCSD(T) less its local MP2 in triple zeta, with its normal cut-offs, but for a tight one on pairs and looser ones on triples. The bases are jun-cc-pV(n+d)Z for H, B to F and Al to Cl, cc-pwCVnZ for the d block, and aug-cc-pwCVnZ less its highest diffuse shell for the heavier p block, with core potentials from Cu on. The d block's outer cores and the heavier p block's d shells are correlated, and other cores are frozen. On 14 small reactions of ours, the local approximation was 0.014 eV (0.6% of their mean size) from canonical CCSD(T) on average, and at most 0.04 eV (3%), and bound every complex a little too weakly.", "charges_and_bond_orders": "Charges, Wiberg's bond orders (both in intrinsic atomic orbitals) and frontier levels are ωB97M-V's in SMD. Atoms are numbered by their lines in that point's own structure, and angles are in degrees.", "free_energies": "A free energy adds to each method's energy the zero-point and thermal terms of a rigid rotor and harmonic oscillator, with Grimme's free-rotor entropy for soft modes, at 1 mol/L. Each state is the lowest arrangement that was found for it, with no symmetry number or entropy of conformers, so values are for one bond. Changes of conformer and of hydrogen bonds, the moves of protons away from an intermediate's centre or within the reactants' and products' complexes, and a metal's uptake of water are all taken to be fast.", "barriers_and_rates": "The barrier is the largest rise in free energy along the path, from the separate reactants, their complex, or any intermediate that is reached before that rise's top. B3LYP-D4, with estimated thermal terms, judges which minima off the path are so reached. But where such a minimum seemed deep enough to raise the barrier, and its way in lay within about 30 kJ/mol of that top, ωB97M-V at 25 °C settles it for all methods. Every method's barrier is along the path that is lowest by ωB97M-V, which needn't be its own lowest. Rates are Eyring's, with no tunnelling or recrossing. The continuum is that of pure water at 25 °C at every temperature, which is a rough stand-in for a hot or concentrated bath, and its own entropy is counted in the energy. Bringing molecules together costs a gas's entropy here, so a barrier from the separate reactants probably grows too fast with temperature, by roughly 15 kJ/mol in 100 K, and these rates give no reliable activation energy."}, "known_errors": "These calculations missed their check against measurements, in every method. On 31 measured rates of molecules in water, ωB97M-V's barriers are 13 kJ/mol (17%) off on average, which is over a hundredfold in rate. It orders 49 of 53 clearly different pairs of molecules' rates rightly, but its differences are about as far off as the measured ones are large. Against 19 etch rates of Si, Ge and their compounds, each taken as one site's barrier, it's 27 kJ/mol (30%) off, and orders only 16 of 21 clear pairs rightly, so it doesn't predict selectivities. Its 22 activation energies are 30 kJ/mol (51%) too low on average. No molecule tested an oxidation, fluoride's attack on Si, or any bond of Si or Ge but Si–O, and nothing tested HfO₂, ZrO₂, a low-k film or any III–V compound but AlN. In our own tests, three new searches in place of the one, with an earlier and less thorough way of following them up, moved 102 barriers by 4 kJ/mol (6%) on average, 13 of them by over 10, and by at most 26. Converging and vibrating the structures again in a triple-zeta basis on every atom moved 21 smaller cases' barriers by 1.2 kJ/mol (1.4%) on average, and by at most 4. The forces leave out the grid's response. Adding it, on a finer grid, moved 34 structures' free energies by 0.3 kJ/mol on average (0.4% of a typical barrier), and by at most 3.", "separate_reactants": {"about": "The zero of every level is the cluster alone at 1 mol/L, and the etchant together with its waters at 1 mol/L, each in the continuum. That leaves out the coming together of HF and H₃O⁺ from a dilute bath, whose free energy is +21 kJ/mol by ωB97M-V at 1 mol/L, from three waters round each.", "cluster": {"centre": "Si2", "centre's_charge": 0.97, "centre's_neighbours": [{"atoms": "Si2–As3", "group": "AsH₂, which leaves", "length_ang": 2.373, "bond_order": 0.99, "charge": -0.09}, {"atoms": "Si2–O1", "group": "OH", "length_ang": 1.666, "bond_order": 0.74, "charge": -0.91, "hydrogen_bonds_accepted": 0, "angle_from_the_leaving_atom": 115}, {"atoms": "Si2–H5", "group": "H", "length_ang": 1.487, "bond_order": 0.89, "charge": -0.18, "angle_from_the_leaving_atom": 108}, {"atoms": "Si2–H6", "group": "H", "length_ang": 1.481, "bond_order": 0.92, "charge": -0.17, "angle_from_the_leaving_atom": 110}], "highest_filled_eV": -9.138, "lowest_empty_eV": 1.042}, "etchant_with_its_waters": {"molecules": "HF + H₃O⁺ + 3 H₂O", "highest_filled_eV": -12.274, "imaginary_modes_counted_as_real_per_cm": ["30i"]}}, "mechanism": "associative: the centre takes a new group, and the bond breaks afterwards", "lowest_path_found": [{"point": "the reactants' complex", "molecules": "AsSiH₅O + HF + H₃O⁺ + 3 H₂O", "free_energy_at_25_C_kJ_per_mol": {"ωB97M-V": 22.7, "PBE0-D3(BJ)": 17.4, "r²SCAN-D4": 22.4, "LC-ωPBE-D3(BJ)": 21.8, "ωB97M-V in C-PCM": 23.6}, "energy_without_thermal_terms_by_ωB97M-V_kJ_per_mol": -31.7, "centre": "Si2", "centre's_charge": 0.96, "centre's_neighbours": [{"atoms": "Si2–As3", "group": "AsH₂, which leaves", "length_ang": 2.376, "bond_order": 0.97, "charge": -0.08}, {"atoms": "Si2–O1", "group": "OH", "length_ang": 1.676, "bond_order": 0.71, "charge": -0.87, "hydrogen_bonds_accepted": 1, "angle_from_the_leaving_atom": 109}, {"atoms": "Si2–H10", "group": "H", "length_ang": 1.484, "bond_order": 0.91, "charge": -0.16, "angle_from_the_leaving_atom": 114}, {"atoms": "Si2–H11", "group": "H", "length_ang": 1.481, "bond_order": 0.93, "charge": -0.15, "angle_from_the_leaving_atom": 109}]}, {"point": "saddle 1", "what": "Between the two ends of its descents, Si2–F4 forms, H9 moves from O5 to O1, H14 moves from O8 to O6 and H22 moves from F4 to O8.", "unstable_mode_per_cm": "233i", "that_mode_mostly_changes": ["F4–H22", "O8–H22", "Si2–F4"], "free_energy_at_25_C_kJ_per_mol": {"ωB97M-V": 53.1, "PBE0-D3(BJ)": 52.5, "r²SCAN-D4": 52.6, "LC-ωPBE-D3(BJ)": 51.3, "ωB97M-V in C-PCM": 60.1}, "energy_without_thermal_terms_by_ωB97M-V_kJ_per_mol": -6.7, "centre": "Si2", "centre's_charge": 0.95, "centre's_neighbours": [{"atoms": "Si2–As3", "group": "AsH₂, which leaves", "length_ang": 2.382, "bond_order": 0.96, "charge": -0.1}, {"atoms": "Si2–O1", "group": "OH", "length_ang": 1.762, "bond_order": 0.57, "charge": -0.83, "hydrogen_bonds_accepted": 1, "angle_from_the_leaving_atom": 99}, {"atoms": "Si2–F4", "group": "F", "length_ang": 2.206, "bond_order": 0.2, "charge": -0.6, "hydrogen_bonds_accepted": 1, "angle_from_the_leaving_atom": 85}, {"atoms": "Si2–H10", "group": "H", "length_ang": 1.473, "bond_order": 0.91, "charge": -0.17, "angle_from_the_leaving_atom": 116}, {"atoms": "Si2–H11", "group": "H", "length_ang": 1.476, "bond_order": 0.91, "charge": -0.16, "angle_from_the_leaving_atom": 120}], "other_changing_bonds": [{"atoms": "O1–H9", "length_ang": 1.373, "bond_order": 0.28}, {"atoms": "F4–H22", "length_ang": 1.181, "bond_order": 0.37}, {"atoms": "O5–H9", "length_ang": 1.089, "bond_order": 0.55}, {"atoms": "O6–H14", "length_ang": 1.568, "bond_order": 0.17}, {"atoms": "O8–H14", "length_ang": 1.021, "bond_order": 0.66}, {"atoms": "O8–H22", "length_ang": 1.169, "bond_order": 0.46}]}, {"point": "intermediate 1", "what": "an adduct", "molecules": "AsSiH₆OF + H₃O⁺ + 3 H₂O", "free_energy_at_25_C_kJ_per_mol": {"ωB97M-V": 11.9, "PBE0-D3(BJ)": 18.7, "r²SCAN-D4": 22.7, "LC-ωPBE-D3(BJ)": 17.2, "ωB97M-V in C-PCM": 16.7}, "energy_without_thermal_terms_by_ωB97M-V_kJ_per_mol": -55.4, "centre": "Si2", "centre's_charge": 1.02, "centre's_neighbours": [{"atoms": "Si2–As3", "group": "AsH₂, which leaves", "length_ang": 2.383, "bond_order": 0.96, "charge": -0.09}, {"atoms": "Si2–O1", "group": "OH₂", "length_ang": 2.292, "bond_order": 0.22, "charge": -0.74, "hydrogen_bonds_accepted": 0, "angle_from_the_leaving_atom": 85}, {"atoms": "Si2–F4", "group": "F", "length_ang": 1.683, "bond_order": 0.52, "charge": -0.64, "hydrogen_bonds_accepted": 0, "angle_from_the_leaving_atom": 100}, {"atoms": "Si2–H10", "group": "H", "length_ang": 1.476, "bond_order": 0.9, "charge": -0.18, "angle_from_the_leaving_atom": 119}, {"atoms": "Si2–H11", "group": "H", "length_ang": 1.476, "bond_order": 0.9, "charge": -0.18, "angle_from_the_leaving_atom": 116}]}, {"point": "saddle 2", "what": "Between the two ends of its descents, H21 moves from O7 to As3.", "unstable_mode_per_cm": "897i", "that_mode_mostly_changes": ["O7–H21", "As3–H21"], "free_energy_at_25_C_kJ_per_mol": {"ωB97M-V": 51.2, "PBE0-D3(BJ)": 49.5, "r²SCAN-D4": 50.7, "LC-ωPBE-D3(BJ)": 44.0, "ωB97M-V in C-PCM": 53.1}, "energy_without_thermal_terms_by_ωB97M-V_kJ_per_mol": -4.4, "centre": "Si2", "centre's_charge": 1.07, "centre's_neighbours": [{"atoms": "Si2–As3", "group": "AsH₃, which leaves", "length_ang": 2.396, "bond_order": 0.86, "charge": 0.2}, {"atoms": "Si2–O1", "group": "OH₂", "length_ang": 2.03, "bond_order": 0.34, "charge": -0.73, "hydrogen_bonds_accepted": 0, "angle_from_the_leaving_atom": 86}, {"atoms": "Si2–F4", "group": "F", "length_ang": 1.697, "bond_order": 0.49, "charge": -0.65, "hydrogen_bonds_accepted": 0, "angle_from_the_leaving_atom": 95}, {"atoms": "Si2–H10", "group": "H", "length_ang": 1.474, "bond_order": 0.91, "charge": -0.17, "angle_from_the_leaving_atom": 117}, {"atoms": "Si2–H11", "group": "H", "length_ang": 1.474, "bond_order": 0.91, "charge": -0.17, "angle_from_the_leaving_atom": 116}], "other_changing_bonds": [{"atoms": "As3–H21", "length_ang": 1.68, "bond_order": 0.65}, {"atoms": "O7–H21", "length_ang": 1.365, "bond_order": 0.29}]}, {"point": "intermediate 2", "what": "an adduct", "molecules": "AsSiH₇OF⁺ + 4 H₂O", "free_energy_at_25_C_kJ_per_mol": {"ωB97M-V": 15.9, "PBE0-D3(BJ)": 24.2, "r²SCAN-D4": 26.9, "LC-ωPBE-D3(BJ)": 8.3, "ωB97M-V in C-PCM": 29.7}, "energy_without_thermal_terms_by_ωB97M-V_kJ_per_mol": -44.1, "centre": "Si2", "centre's_charge": 1.13, "centre's_neighbours": [{"atoms": "Si2–As3", "group": "AsH₃, which leaves", "length_ang": 2.437, "bond_order": 0.77, "charge": 0.45}, {"atoms": "Si2–O1", "group": "OH₂", "length_ang": 1.903, "bond_order": 0.42, "charge": -0.74, "hydrogen_bonds_accepted": 0, "angle_from_the_leaving_atom": 87}, {"atoms": "Si2–F4", "group": "F", "length_ang": 1.701, "bond_order": 0.48, "charge": -0.65, "hydrogen_bonds_accepted": 0, "angle_from_the_leaving_atom": 89}, {"atoms": "Si2–H10", "group": "H", "length_ang": 1.473, "bond_order": 0.91, "charge": -0.17, "angle_from_the_leaving_atom": 116}, {"atoms": "Si2–H11", "group": "H", "length_ang": 1.473, "bond_order": 0.91, "charge": -0.17, "angle_from_the_leaving_atom": 116}]}, {"point": "saddle 3", "what": "Between the two ends of its descents, H17 moves from O1 to O5.", "unstable_mode_per_cm": "496i", "that_mode_mostly_changes": ["O1–H17", "O5–H17"], "free_energy_at_25_C_kJ_per_mol": {"ωB97M-V": 23.6, "PBE0-D3(BJ)": 29.5, "r²SCAN-D4": 28.9, "LC-ωPBE-D3(BJ)": 15.0, "ωB97M-V in C-PCM": 40.3}, "energy_without_thermal_terms_by_ωB97M-V_kJ_per_mol": -28.9, "note": "By ωB97M-V, with the thermal terms, it lies under a neighbouring minimum, and so is no barrier from that side.", "centre": "Si2", "centre's_charge": 1.16, "centre's_neighbours": [{"atoms": "Si2–As3", "group": "AsH₃, which leaves", "length_ang": 2.474, "bond_order": 0.71, "charge": 0.41}, {"atoms": "Si2–O1", "group": "OH", "length_ang": 1.8, "bond_order": 0.51, "charge": -0.82, "hydrogen_bonds_accepted": 1, "angle_from_the_leaving_atom": 89}, {"atoms": "Si2–F4", "group": "F", "length_ang": 1.726, "bond_order": 0.46, "charge": -0.66, "hydrogen_bonds_accepted": 0, "angle_from_the_leaving_atom": 84}, {"atoms": "Si2–H10", "group": "H", "length_ang": 1.479, "bond_order": 0.9, "charge": -0.18, "angle_from_the_leaving_atom": 116}, {"atoms": "Si2–H11", "group": "H", "length_ang": 1.477, "bond_order": 0.9, "charge": -0.18, "angle_from_the_leaving_atom": 117}], "other_changing_bonds": [{"atoms": "O1–H17", "length_ang": 1.261, "bond_order": 0.38}, {"atoms": "O5–H17", "length_ang": 1.163, "bond_order": 0.46}]}, {"point": "intermediate 3", "what": "an adduct", "molecules": "AsSiH₆OF + H₃O⁺ + 3 H₂O", "free_energy_at_25_C_kJ_per_mol": {"ωB97M-V": 26.8, "PBE0-D3(BJ)": 33.8, "r²SCAN-D4": 33.1, "LC-ωPBE-D3(BJ)": 20.1, "ωB97M-V in C-PCM": 43.7}, "energy_without_thermal_terms_by_ωB97M-V_kJ_per_mol": -30.0, "centre": "Si2", "centre's_charge": 1.17, "centre's_neighbours": [{"atoms": "Si2–As3", "group": "AsH₃, which leaves", "length_ang": 2.496, "bond_order": 0.68, "charge": 0.4}, {"atoms": "Si2–O1", "group": "OH", "length_ang": 1.768, "bond_order": 0.56, "charge": -0.86, "hydrogen_bonds_accepted": 1, "angle_from_the_leaving_atom": 89}, {"atoms": "Si2–F4", "group": "F", "length_ang": 1.734, "bond_order": 0.45, "charge": -0.67, "hydrogen_bonds_accepted": 0, "angle_from_the_leaving_atom": 82}, {"atoms": "Si2–H10", "group": "H", "length_ang": 1.481, "bond_order": 0.89, "charge": -0.19, "angle_from_the_leaving_atom": 115}, {"atoms": "Si2–H11", "group": "H", "length_ang": 1.479, "bond_order": 0.9, "charge": -0.19, "angle_from_the_leaving_atom": 118}]}, {"point": "saddle 4", "what": "Between the two ends of its descents, Si2–As3 breaks.", "unstable_mode_per_cm": "124i", "that_mode_mostly_changes": ["Si2–As3"], "free_energy_at_25_C_kJ_per_mol": {"ωB97M-V": 30.0, "PBE0-D3(BJ)": 38.2, "r²SCAN-D4": 36.0, "LC-ωPBE-D3(BJ)": 27.4, "ωB97M-V in C-PCM": 46.9}, "energy_without_thermal_terms_by_ωB97M-V_kJ_per_mol": -30.5, "centre": "Si2", "centre's_charge": 1.21, "centre's_neighbours": [{"atoms": "Si2–As3", "group": "AsH₃, which leaves", "length_ang": 2.604, "bond_order": 0.57, "charge": 0.34}, {"atoms": "Si2–O1", "group": "OH", "length_ang": 1.739, "bond_order": 0.61, "charge": -0.86, "hydrogen_bonds_accepted": 1, "angle_from_the_leaving_atom": 85}, {"atoms": "Si2–F4", "group": "F", "length_ang": 1.723, "bond_order": 0.47, "charge": -0.62, "hydrogen_bonds_accepted": 1, "angle_from_the_leaving_atom": 79}, {"atoms": "Si2–H10", "group": "H", "length_ang": 1.475, "bond_order": 0.9, "charge": -0.18, "angle_from_the_leaving_atom": 103}, {"atoms": "Si2–H11", "group": "H", "length_ang": 1.481, "bond_order": 0.88, "charge": -0.2, "angle_from_the_leaving_atom": 138}]}, {"point": "the products' complex", "molecules": "SiH₃OF + AsH₃ + H₃O⁺ + 3 H₂O", "free_energy_at_25_C_kJ_per_mol": {"ωB97M-V": -65.7, "PBE0-D3(BJ)": -51.7, "r²SCAN-D4": -58.0, "LC-ωPBE-D3(BJ)": -57.3, "ωB97M-V in C-PCM": -61.5}, "energy_without_thermal_terms_by_ωB97M-V_kJ_per_mol": -119.7, "centre": "Si2", "centre's_charge": 1.45, "centre's_neighbours": [{"atoms": "Si2–As3", "group": "AsH₃, which leaves", "length_ang": 4.272, "bond_order": 0, "charge": 0.13}, {"atoms": "Si2–O1", "group": "OH", "length_ang": 1.633, "bond_order": 0.79, "charge": -0.9, "hydrogen_bonds_accepted": 1}, {"atoms": "Si2–F4", "group": "F", "length_ang": 1.625, "bond_order": 0.61, "charge": -0.6, "hydrogen_bonds_accepted": 0}, {"atoms": "Si2–H10", "group": "H", "length_ang": 1.472, "bond_order": 0.89, "charge": -0.18}, {"atoms": "Si2–H11", "group": "H", "length_ang": 1.474, "bond_order": 0.89, "charge": -0.19}]}], "barrier": {"at_25_C_kJ_per_mol": {"ωB97M-V": 53.1, "PBE0-D3(BJ)": 52.5, "r²SCAN-D4": 52.6, "LC-ωPBE-D3(BJ)": 51.3, "ωB97M-V in C-PCM": 60.1}, "range_over_the_methods_kJ_per_mol": 8.8, "that_range_as_percent_of_ωB97M-V's_barrier": 17, "by_ωB97M-V_it_runs": "from the separate reactants to saddle 1", "its_parts_by_ωB97M-V_kJ_per_mol": {"energy_in_a_vacuum": -16.6, "the_continuum": 9.9, "zero_point_energy": 7.1, "thermal_enthalpy": -0.4, "minus_T_times_entropy": 53.0}, "the_same_rise_by_the_structures'_B3LYP-D4_kJ_per_mol": 54.7}, "rates": [{"celsius": 25, "barrier_by_ωB97M-V_kJ_per_mol": 53.1, "log10_of_the_rate_per_second_with_1_mol_per_L_of_etchant_with_its_parts_together": {"ωB97M-V": 3.5, "PBE0-D3(BJ)": 3.6, "r²SCAN-D4": 3.6, "LC-ωPBE-D3(BJ)": 3.8, "ωB97M-V in C-PCM": 2.3}}, {"celsius": 80, "barrier_by_ωB97M-V_kJ_per_mol": 63.4, "log10_of_the_rate_per_second_with_1_mol_per_L_of_etchant_with_its_parts_together": {"ωB97M-V": 3.5, "PBE0-D3(BJ)": 3.6, "r²SCAN-D4": 3.6, "LC-ωPBE-D3(BJ)": 3.7, "ωB97M-V in C-PCM": 2.4}}], "net_reaction": {"about": "That bond's reaction with the neutral reagent, between separate molecules in the continuum with no explicit water, each at 1 mol/L but for water, which is pure. Against eight measured equilibria, ωB97M-V's net reactions are 28 kJ/mol (109%) too favourable for the four in which HF replaces a borate's OH, and 6 (47%) off on average for the rest. Against the NBS tables (Wagman et al., J. Phys. Chem. Ref. Data 11, Suppl. 2, 1982), ωB97M-V in SMD hydrates a lone HF 14 kJ/mol (43%) too weakly, and a water 4 kJ/mol (16%) too strongly, which by itself makes the side with HF too high.", "smiles": "F + O[SiH2][AsH2] >> O[SiH2]F + [AsH3]", "free_energy_at_25_C_kJ_per_mol": {"ωB97M-V": -116.6, "PBE0-D3(BJ)": -99.7, "r²SCAN-D4": -114.0, "LC-ωPBE-D3(BJ)": -107.5, "CCSD(T)": -113.5, "ωB97M-V in C-PCM": -118.5}, "energy_without_thermal_terms_by_ωB97M-V_kJ_per_mol": -109.4}, "other_saddles_or_held_points": {"about": "These are the structures' own B3LYP-D4 energies, with no thermal terms, above the reactants' complex. None is on the paths above.", "list": [{"between": ["the reactants' complex", "an intermediate with the bond whole"], "is_a_saddle": true, "energy_kJ_per_mol": 40.0, "changing_bonds_ang": ["As–H 1.65", "F–H 1.32", "F–H 1.49", "O–H 1.02"]}, {"between": ["intermediate 3", "an intermediate with the bond whole"], "is_a_saddle": true, "energy_kJ_per_mol": 40.3, "changing_bonds_ang": ["Si–F 2.21", "F–H 1.26", "O–H 1.11", "O–H 1.04", "O–H 1.50"]}, {"between": ["the products' complex", "intermediate 1"], "is_a_saddle": true, "energy_kJ_per_mol": 66.6, "changing_bonds_ang": ["Si–As 2.51", "As–H 1.79", "O–H 1.23"]}]}, "starts_in_the_search": 8580, "series": ["SiH₂(OH) bound to a dopant, in which what changes is the group that leaves", "SiH₂(OH)–AsH₂ with each etchant"], "structures_ang": {"the separate cluster": ["O -0.643 0.157 1.534", "Si -0.761 0.339 -0.118", "As 1.219 -0.132 -1.340", "H -0.331 -0.695 1.877", "H -1.839 -0.531 -0.658", "H -1.136 1.759 -0.305", "H 2.106 0.590 -0.330", "H 1.386 -1.488 -0.660"], "the reactants' complex": ["O 0.673 -1.184 0.537", "Si 2.302 -1.049 0.167", "As 2.653 0.940 -1.084", "F -3.283 -0.330 -0.267", "O -2.723 1.207 1.452", "O -0.286 0.517 2.395", "O -0.246 0.455 -3.026", "O -1.121 -1.227 -1.318", "H 0.318 -0.575 1.241", "H 3.082 -1.108 1.428", "H 2.614 -2.219 -0.684", "H 4.155 0.706 -1.191", "H 2.765 1.825 0.151", "H -3.047 0.352 0.519", "H -0.062 0.056 -3.892", "H -1.843 0.965 1.849", "H -3.367 1.184 2.179", "H 0.296 1.290 2.484", "H -0.310 0.116 3.280", "H 0.624 0.752 -2.691", "H -0.789 -0.556 -2.031", "H -0.423 -1.241 -0.572", "H -1.980 -0.879 -0.926"], "saddle 1": ["O 2.124 0.613 -1.187", "Si 0.813 1.535 -0.456", "As 0.947 0.699 1.771", "F -0.965 2.626 0.263", "O 1.769 -1.809 -1.448", "O -2.485 -1.065 -0.334", "O -0.056 -2.285 0.321", "O -2.696 1.184 0.931", "H 1.949 -0.738 -1.360", "H -0.230 0.942 -1.310", "H 1.251 2.913 -0.754", "H 2.464 0.825 1.830", "H 0.698 2.020 2.478", "H -2.596 0.293 0.442", "H 1.042 -2.060 -0.773", "H 1.427 -1.997 -2.340", "H 3.024 0.788 -0.866", "H -2.481 -0.905 -1.291", "H -1.634 -1.524 -0.145", "H -0.121 -3.203 0.634", "H 0.199 -1.755 1.103", "H -1.836 1.908 0.610", "H -2.609 0.995 1.881"], "intermediate 1": ["O -0.160 1.380 -1.149", "Si 1.898 2.032 -0.378", "As 1.443 0.561 1.441", "F 3.441 2.555 0.040", "O -0.144 -1.221 -2.190", "O -1.607 -1.719 -0.086", "O 0.017 -2.575 1.681", "O -2.235 0.708 0.634", "H -0.892 1.295 -0.500", "H 1.210 3.338 -0.424", "H 2.233 1.393 -1.666", "H 2.409 1.237 2.405", "H 0.241 1.356 1.931", "H -1.894 -0.797 0.229", "H 0.721 -1.662 -2.191", "H -0.533 -1.406 -3.061", "H -0.119 0.502 -1.586", "H -1.061 -1.581 -0.929", "H 0.532 -3.345 1.387", "H -0.965 -2.105 0.628", "H 0.660 -1.836 1.726", "H -2.035 0.916 1.562", "H -3.158 0.975 0.496"], "saddle 2": ["O 0.228 1.000 -1.383", "Si 1.726 2.008 -0.454", "As 1.243 0.647 1.458", "F 2.983 2.865 0.296", "O -2.140 1.028 -0.205", "O 0.706 -1.636 -1.910", "O 0.184 -2.107 0.735", "O -2.430 -1.420 1.101", "H -0.677 1.019 -0.945", "H 0.853 3.176 -0.670", "H 2.565 1.391 -1.497", "H 2.405 0.768 2.403", "H 0.189 1.424 2.199", "H 0.131 -2.030 -2.587", "H -2.193 1.732 0.460", "H -2.275 0.190 0.295", "H 0.412 0.052 -1.610", "H 1.612 -1.842 -2.194", "H 0.343 -2.059 -0.241", "H -0.790 -1.956 0.854", "H 0.705 -0.913 1.141", "H -2.662 -1.354 2.042", "H -3.119 -1.983 0.711"], "intermediate 2": ["O 1.441 0.434 -0.953", "Si 1.914 1.928 0.126", "As -0.010 1.375 1.516", "F 2.239 3.242 1.156", "O -2.523 -0.620 -0.348", "O -0.907 -2.626 0.705", "O 1.641 -1.908 0.131", "O -0.842 0.562 -2.185", "H 1.534 -0.500 -0.556", "H 1.628 2.769 -1.048", "H 3.161 1.211 0.444", "H -1.297 1.824 0.898", "H -0.200 -0.088 1.748", "H -1.513 -1.923 0.374", "H -3.384 -0.931 -0.671", "H -2.733 0.054 0.319", "H 0.568 0.466 -1.470", "H -1.065 -2.666 1.661", "H 2.001 -2.586 -0.462", "H 0.717 -2.207 0.349", "H -0.002 2.004 2.872", "H -1.495 0.120 -1.589", "H -0.873 0.067 -3.018"], "saddle 3": ["O -0.900 1.060 -0.726", "Si 0.180 2.362 -0.110", "As 1.199 0.725 1.441", "F 1.327 3.446 0.586", "O -0.055 -0.949 -1.779", "O 2.587 -0.916 -1.554", "O -1.219 -2.506 0.003", "O -2.474 -0.260 1.099", "H -1.544 0.690 -0.073", "H -0.962 3.130 0.431", "H 0.783 2.492 -1.452", "H 2.684 0.596 1.289", "H 1.047 1.102 2.883", "H 2.861 -0.764 -0.635", "H -0.443 -1.649 -1.168", "H 0.943 -0.983 -1.681", "H -0.430 0.046 -1.310", "H 3.022 -1.746 -1.808", "H -1.744 -1.801 0.446", "H -1.871 -3.139 -0.336", "H 0.701 -0.685 1.379", "H -3.441 -0.185 1.051", "H -2.250 -0.068 2.024"], "intermediate 3": ["O -0.802 1.097 -0.901", "Si 0.280 2.377 -0.338", "As 1.161 0.809 1.392", "F 1.472 3.432 0.352", "O -0.017 -1.141 -1.662", "O 2.561 -1.276 -1.291", "O -1.334 -2.398 0.170", "O -2.505 -0.028 1.002", "H -1.487 0.811 -0.253", "H -0.820 3.263 0.109", "H 0.953 2.419 -1.655", "H 2.640 0.571 1.300", "H 1.009 1.307 2.799", "H 2.929 -2.162 -1.441", "H -0.499 -1.732 -0.983", "H 0.981 -1.223 -1.500", "H -0.310 -0.155 -1.394", "H 2.802 -1.055 -0.376", "H -1.841 -1.631 0.531", "H -2.002 -3.025 -0.149", "H 0.585 -0.572 1.446", "H -3.468 0.072 0.932", "H -2.289 0.239 1.910"], "saddle 4": ["O 1.687 0.418 -1.303", "Si 0.959 -1.132 -1.606", "As -1.295 0.173 -1.573", "F -0.164 -2.416 -1.355", "O -1.216 -2.342 1.240", "O 0.455 -0.603 2.487", "O -0.715 2.981 0.839", "O 1.270 1.346 1.089", "H 1.430 1.148 -1.892", "H 1.205 -1.336 -3.046", "H 1.887 -1.761 -0.638", "H -2.441 -0.397 -2.361", "H -1.914 0.303 -0.210", "H -0.443 3.885 0.611", "H -1.232 -3.206 1.680", "H -0.914 -2.525 0.329", "H 0.496 2.005 0.990", "H 1.202 -1.123 2.822", "H -0.133 -1.253 2.015", "H -1.280 1.608 -2.023", "H -1.267 2.688 0.095", "H 0.934 0.539 1.653", "H 1.486 1.000 0.156"], "the products' complex": ["O -0.685 0.129 1.723", "Si -2.105 0.937 1.717", "As -0.675 0.953 -2.308", "F -2.973 0.471 0.425", "O 2.890 -0.836 -0.464", "O 0.760 -1.909 -1.301", "O -0.459 -2.471 0.838", "O 1.512 1.248 0.686", "H 0.131 0.553 1.331", "H -2.890 0.521 2.891", "H -1.903 2.391 1.587", "H -0.085 1.808 -3.418", "H -2.116 1.155 -2.750", "H 0.276 -1.139 -1.702", "H 3.345 -1.368 0.209", "H 2.512 -0.060 0.018", "H -0.604 -1.580 1.241", "H 1.671 -1.519 -0.969", "H 0.224 -2.178 -0.444", "H -1.344 -2.844 0.699", "H -0.704 2.082 -1.289", "H 1.249 1.836 -0.042", "H 1.972 1.820 1.322"]}, "run_times": ["search by a learned potential (OrbMol-v2) plus a model of solvation, 2 runs (15 to 23 atoms): 392 to 1,245 s each on 16 vCPUs (AMD EPYC).", "convergence of saddles, with the descents to their ends, by B3LYP-D4 in C-PCM water, in PySCF, 7 runs (23 atoms): 446 to 706 s each on 8 vCPUs (AMD EPYC, Intel Xeon).", "relaxation of the lowest candidates by B3LYP-D4 in C-PCM water, in PySCF, 6 runs (23 atoms): 201 to 890 s each on 8 vCPUs (AMD EPYC, Intel Xeon).", "vibrations by B3LYP-D4 in C-PCM water, in PySCF, 9 runs (23 atoms): 459 to 1,095 s each on 16 vCPUs (AMD EPYC, Intel Xeon).", "def2-TZVPD single points in PySCF, in four functionals in SMD water, and in ωB97M-V also in C-PCM and a vacuum, 18 runs (2 to 23 atoms): 11 to 627 s each on 4 vCPUs (AMD EPYC, Intel Xeon).", "search by a learned potential (OrbMol-v2) plus a model of solvation, 4 runs (2 to 8 atoms): 11 to 99 s each on 4 vCPUs (AMD EPYC).", "relaxation of the lowest candidates by B3LYP-D4 in C-PCM water, in PySCF, 5 runs (2 to 15 atoms): 12 to 165 s each on 4 vCPUs (AMD EPYC, Intel Xeon).", "vibrations by B3LYP-D4 in C-PCM water, in PySCF, 5 runs (2 to 15 atoms): 7 to 311 s each on 4 vCPUs (AMD EPYC)."]}